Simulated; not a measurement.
{"formula": "LiNd2Si2", "space_group": "P4/mbm", "property": "magnetic moments under pressure", "method": {"name": "r²SCAN, from cells of slightly less and more volume with the shape and atoms relaxed, at 0 K", "program": "our DFT code", "known_error": "In our tests of r²SCAN on three strongly magnetic metals, the net moment's fall with pressure was within 12% of the measured one in two of them, but three times too small in YFe₂, and in 29 crystals whose d ln m/d ln V was 1 or more, another meta-GGA found no magnetic order in half, and typically differed by a factor of two in the rest; none of those tests used our PAW files with 4f in the core."}, "notes": ["The remaining notes are on the crystal's structure and ground state.", "Nd is calculated as trivalent, with its 4f electrons held in the core, so their moment and levels are left out. Its PAW file is pslibrary's, regenerated with an added f projector that was set by agreement with VASP."], "caution": "Some of these results are doubtful; see the notes after them.", "structure": {"cell": {"a": 7.501, "c": 4.251}, "sites": [["Li", "2a", 0, 0, 0], ["Nd", "4h", 0.1805, 0.6805, 0.5], ["Si", "4g", 0.3868, 0.8868, 0]], "relaxed_in": "r²SCAN", "starting_structure": "a calculated one from the Materials Project"}, "values": {"log_moment_slope_with_log_volume": 0.19, "hydrostatic_bulk_modulus_GPa": 62.9}, "ground_state": {"method": "r²SCAN", "program": "our DFT code", "energy_above_hull_meV_per_atom": 40, "magnetic_order_without_4f_moments": "ferromagnetic", "kind_of_order_is_decided_in_this_method": false}, "notes_on_the_results": {"notes": ["With 2% less and more volume (steps of 0.02 in ln V), and the shape and atoms relaxed, in the same magnetic order, the pressure changes by +1.30 and −1.21 GPa, which is a bulk modulus of 62.9 GPa. Each 1% of volume changes a by 0.39% and c by 0.23%.", "The integral of the spin density's size, which is 0.18 μB per atom, changes by −0.38% when squeezed and by +0.39% when stretched, so d ln m/d ln V is 0.19. The net moment changes by −0.002 and +0.003 μB per formula unit.", "Its elastic constants didn't settle whether the structure is mechanically stable, and these results are for it with its symmetry kept.", "The remaining notes are on the crystal's structure and ground state.", "DFT often gives a metal weak moments, outside its 4f shells, that the real one lacks, so this one's may not be real. In the real crystal, ordered 4f spins can induce such weak moments, and set their order."]}, "run_times": {"this_property": ["Our DFT code, r²SCAN relaxation in a fixed cell, 5 runs (10 atoms, 384 k-points, spin-polarised): from 20 s (2 steps) to 37 s (3 steps) on 16 vCPUs, summing to 2.1 min."]}}